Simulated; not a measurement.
{"formula": "YVO4", "space_group": "I4_1/amd", "property": "the electronic and static permittivities, Born charges and optical vibrations at Γ", "method": {"name": "the dielectric response, starting from the crystal as relaxed in PBE", "program": "our DFT code", "run_in": "PBE", "as_run": ["Our DFT code calculated the response to a field and the vibrations at Γ by perturbation theory in PBE, for the relaxed crystal."], "by_quantity": ["birefringence: PBE, of the electrons alone, at long wavelengths; in size", "refractive index: PBE, of the electrons alone, at long wavelengths"], "in_general": "Perturbation theory gives the electronic permittivity and, except in most magnets, the Born charges. Where it can't take the ground state's functional, another stands in. Harmonic vibrations give the ions' part. Against measurements, r²SCAN's electronic permittivity was typically 5% off (HSE06's 2%), at worst 31% high or 66% low, and the top frequency 3%. Across 120 crystals, r²SCAN's static permittivity was typically 4% off below 20, and 21% above. Our DFT code gives the electrons' response and force constants. A repeat uses VASP. Our own scripts take slopes where runs give only forces or Berry phases, impose symmetry and sum rules, find the modes, and apply Gonze and Lee's formulas."}, "notes": ["Our DFT code calculated the response to a field and the vibrations at Γ by perturbation theory in PBE, for the relaxed crystal."], "structure": {"origin_choice": 2, "cell": {"a": 7.191, "c": 6.312}, "sites": [["Y", "4a", 0, 0.75, 0.125], ["V", "4b", 0, 0.25, 0.375], ["O", "16h", 0, 0.066, 0.2011]], "relaxed_in": "PBE", "starting_structure": "a measured one from the Crystallography Open Database"}, "values": {"electronic_permittivity": 4.21, "static_permittivity": 12.5, "refractive_index": 2.052, "birefringence": 0.21, "lowest_optical_vibration_at_Γ_in_cm⁻¹": 100, "highest_vibration_at_Γ_without_the_longitudinal_shift_in_cm⁻¹": 877, "highest_vibration_at_Γ_with_the_longitudinal_shift_in_cm⁻¹": 927}, "notes_on_the_results": {"notes": ["Electronic permittivity ε∞, with the ions held: 3.92 in the plane of a and b and 4.79 along c, with a mean of 4.21. Well below the gap and above the vibrations, the mean gives a refractive index of 2.052, and the birefringence is 0.210, with the higher index for a field along c.", "Born charges in e, as means over directions: Y +4.42, V +3.72 (principal values +3.27, +3.27 and +4.61), O −2.03 (principal values −3.87, −1.45 and −0.78).", "Static permittivity, with the ions free and the cell held: 10.4 in the plane of a and b and 16.7 along c, with a mean of 12.5. Of the 8.31 that the ions add to the mean, 3.44 comes from the vibration at 215 cm⁻¹ (kinetic energy 52% Y and 42% O), 2.46 from that at 185 cm⁻¹ (41% Y, 35% O and 24% V) and 0.97 from that at 762 cm⁻¹ (67% O and 33% V). The polar vibrations' mean frequency, weighted by what each adds and taken over inverse squares, is 225 cm⁻¹.", "Optical vibrations at Γ, without the longitudinal shift, run from 100 to 877 cm⁻¹, and number 33. The lowest one's kinetic energy is 100% O, and the highest one's 100% O. With the field that a long polar wave brings, the highest frequency in any direction is 927 cm⁻¹, and that vibration's kinetic energy is 66% O and 34% V."]}, "run_times": {"this_calculation": ["Our DFT code, PBE DFPT Γ-point phonons, permittivity and Born charges with their ground state (12 atoms, 5×5×5 k-mesh, 6×6×6 k-mesh for the field's response in a reduced basis): 59 s on 16 vCPUs (AMD EPYC)."]}}